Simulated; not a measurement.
{"formula": "BiMg2O2(AsO4)", "space_group": "Cmcm", "property": "Seebeck coefficient against doping and temperature", "of": {"carriers": "electrons"}, "method": {"name": "Boltzmann equation at a constant relaxation time, on r²SCAN's bands with spin–orbit coupling", "program": "The DFT code and BoltzTraP2 26.3.1", "known_error": "In our only tests with gaps over 1 eV in r²SCAN, on three oxides and TiCoSb, whose gaps reach 2.2 eV, it fell short of all 14 measured coefficients, typically by a third."}, "notes": ["BoltzTraP2 interpolated the bands from 164 k-points that symmetry leaves distinct, and misses further points near the edges by about 1 meV.", "Each mass is that of one parabolic band with as many electrons and the same conductivity or Seebeck coefficient.", "While one sign of carrier conducts, the coefficient depends on how the relaxation time changes with energy, and not on its length. The second set of values has scattering in proportion to the density of states, which in doped crystals missed measurements by more, nearly always falling short, and sometimes had the wrong sign.", "The highest power factor is sought among the dopings of 10¹⁷ to 10²¹ per cm³ that give the coefficient the carriers' own sign, and leave the Fermi level within 0.5 eV of the gap.", "Doping only moves the Fermi level in the static crystal's bands, which is crude at 10²¹ per cm³. Phonon drag and polarons are left out, and whether the crystal can be so doped or so heated isn't calculated.", "The remaining notes are on the crystal's structure and ground state.", "With spin–orbit coupling a gap in r²SCAN is usually too narrow, so it needn't be nearer the real one than the gap without."], "caution": "Some of these results are doubtful; see the notes after them.", "structure": {"cell": {"a": 7.895, "b": 12.276, "c": 5.4}, "sites": [["Bi", "4c", 0, 0.093, 0.25], ["Mg", "8g", 0.1951, 0.4081, 0.25], ["As", "4c", 0, 0.6982, 0.25], ["O", "8e", 0.1696, 0, 0], ["O", "8f", 0, 0.3825, 0.0051], ["O", "8g", 0.1759, 0.7729, 0.25]], "relaxed_in": "r²SCAN", "starting_structure": "a calculated one from the Materials Project"}, "values": {"net_doping_per_cm3": [1e+18, 1e+19, 1e+20, 1e+21], "seebeck_coefficient_microvolt_per_K": {"300 K": [-600, -402, -206, -43], "600 K": [-663, -464, -267, -77], "900 K": [-694, -496, -298, -100]}, "seebeck_coefficient_with_scattering_by_density_of_states_microvolt_per_K": {"300 K": [-578, -381, -188, -43], "600 K": [-650, -451, -255, -79], "900 K": [-689, -490, -293, -105]}, "seebeck_coefficient_by_axis_microvolt_per_K": {"a": {"300 K": [-590, -392, -194, -20], "600 K": [-640, -441, -242, -40], "900 K": [-662, -464, -264, -54]}, "b": {"300 K": [-613, -416, -231, -57], "600 K": [-692, -494, -296, -76], "900 K": [-706, -507, -307, -82]}, "c": {"300 K": [-603, -405, -209, -48], "600 K": [-668, -470, -272, -84], "900 K": [-702, -503, -305, -108]}}, "conductivity_over_relaxation_time_1e18_per_ohm_m_s": {"300 K": [0.025, 0.25, 2.5, 21], "600 K": [0.023, 0.23, 2.3, 20], "900 K": [0.022, 0.22, 2.1, 19]}, "conductivity_over_relaxation_time_by_axis_1e18_per_ohm_m_s": {"a": {"300 K": [0.018, 0.18, 1.7, 11], "600 K": [0.015, 0.15, 1.4, 9.1], "900 K": [0.012, 0.12, 1.1, 7.7]}, "b": {"300 K": [0.0013, 0.013, 0.13, 2.0], "600 K": [0.0015, 0.015, 0.15, 1.7], "900 K": [0.0015, 0.015, 0.15, 1.5]}, "c": {"300 K": [0.057, 0.57, 5.6, 51], "600 K": [0.054, 0.54, 5.4, 50], "900 K": [0.052, 0.51, 5.1, 47]}}, "fermi_level_above_the_conduction_band_bottom_eV": {"300 K": [-0.12, -0.06, 0.0, 0.16], "600 K": [-0.29, -0.17, -0.04, 0.15], "900 K": [-0.47, -0.29, -0.11, 0.14]}, "conductivity_mass_in_electron_masses": {"300 K": [1.1, 1.1, 1.1, 1.3], "600 K": [1.2, 1.2, 1.2, 1.4], "900 K": [1.3, 1.3, 1.3, 1.5]}, "seebeck_mass_in_electron_masses": {"300 K": [2.3, 2.3, 2.2, 1.5], "600 K": [1.9, 1.9, 1.8, 1.3], "900 K": [1.6, 1.6, 1.5, 1.2]}, "highest_power_factor_over_relaxation_time_1e10_W_per_m_K2_s": {"300 K": 11, "600 K": 20, "900 K": 26}, "doping_at_that_power_factor_per_cm3": {"300 K": 2e+20, "600 K": 3e+20, "900 K": 4e+20}, "seebeck_coefficient_at_that_power_factor_microvolt_per_K": {"300 K": -165, "600 K": -176, "900 K": -182}, "gap_of_these_bands_eV": 3.68}, "ground_state": {"method": "r²SCAN", "program": "dft", "energy_above_hull_meV_per_atom": 12, "magnetic_order": "none"}, "notes_on_the_results": {"notes": ["The bands have a gap of 3.68 eV, against a gap of 4.08 eV without spin–orbit coupling.", "Within 0.3 eV of their bottom, the conduction bands have minima at the zone-boundary point k = (0.5, 0.5, 0) (one valley). Here k is in the reciprocal axes of the conventional cell. Valleys with a barrier of under 15 meV between them count as one.", "The values without an axis are for grains of all orientations side by side. It can conduct under 5% as well along b as it does at best, so the coefficient there is of little use.", "The remaining notes are on the crystal's structure and ground state.", "Without spin–orbit coupling, a wide gap in r²SCAN of an oxide of Bi is typically within about 10% of the measured edge of absorption."]}, "run_times": {"this_property": ["r²SCAN+SOC single point with band energies, 3 runs (20 atoms, 48 k-points): from 21 s (bands at 36 k-points) to 46 s (bands at 103 k-points) on 16 vCPUs (AMD EPYC), summing to 99 s.", "BoltzTraP2, band interpolation and Boltzmann transport (20 atoms, 16 bands, 164 irreducible k-points): 6 s on 4 vCPUs (Intel Xeon).", "BoltzTraP2, band interpolation and search for valleys (20 atoms, 16 bands, 164 irreducible k-points): 3 s on 4 vCPUs (Intel Xeon).", "Together these used 27 vCPU-minutes."]}}